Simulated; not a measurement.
{"formula": "Ir2MoIn", "space_group": "P4/mmm", "property": "relaxed structure and formation energy", "method": {"name": "r²SCAN", "program": "our DFT code", "known_error": "On alloys and other crystals with few anions or none in our tests, it missed measured formation enthalpies by 0.05 eV per atom and volumes by 1.5% on average. Its competing phases and elements may have used any of our builds. Put on one zero, their energies agreed within 0.13 meV per atom in nine of ten, but about one magnetic run in fifty ended in another state."}, "notes": ["A learned potential took the relaxation's first steps, and DFT finished it. No distortion of lower symmetry was looked for, except any that an order of spins or orbitals brings, so the crystal may be unstable against one.", "The values with spin–orbit coupling rest on a further run, with no atom moved. All the others leave it out. In our tests on six compounds, our DFT code and VASP differed by 0.01 eV per atom on average in the coupling's effect on the formation energy.", "The hull is built from a list of measured and predicted phases of these elements, in the same method. Most of those were relaxed by a learned potential and then loosely by DFT, which in a few left the potential's cell as it was.", "In our tests the cohesive energies of 22 transition metals missed by 0.4 eV per atom on average, and a compound carries its elements' errors in proportion.", "The states at the Fermi level are averaged over about 0.1 eV.", "Our list of phases has no other structure of this formula, so none was compared."], "structure": {"cell": {"a": 2.867, "c": 7.664}, "sites": [["Ir", "2g", 0, 0, 0.234], ["Mo", "1c", 0.5, 0.5, 0], ["In", "1d", 0.5, 0.5, 0.5]], "relaxed_in": "r²SCAN", "before_relaxation": {"source": "a calculated one from the Alexandria database", "space_group": "P4/mmm", "cell": {"a": 2.879, "c": 7.787}, "sites": [["Ir", "2g", 0, 0, 0.2319], ["Mo", "1c", 0.5, 0.5, 0], ["In", "1d", 0.5, 0.5, 0.5]]}}, "values": {"formation_energy_eV_per_atom": -0.246, "energy_above_hull_meV_per_atom": 81, "cohesive_energy_eV_per_atom": 5.82, "band_gap_eV": 0.0, "states_at_fermi_level_per_eV_per_atom": 0.47, "unenhanced_sommerfeld_coefficient_mJ_per_K2_per_mol_of_atoms": 1.11, "density_g_per_cm3": 15.69, "volume_Å3_per_atom": 15.75, "magnetic_order": "none", "formation_energy_with_spin_orbit_eV_per_atom": -0.231, "band_gap_with_spin_orbit_eV": 0.0, "states_at_fermi_level_with_spin_orbit_per_eV_per_atom": 0.49, "dimensions_of_bonding": 3, "is_polar": false, "nearest_neighbours_Å": {"Ir–Mo": 2.71, "In–In": 2.87}, "neighbours": {"Ir": "4 Mo at 2.71 Å, 4 Ir at 2.87 Å and 4 In at 2.87 Å [cuboctahedron]", "Mo": "8 Ir at 2.71 Å and 4 Mo at 2.87 Å [cuboctahedron]", "In": "4 In at 2.87 Å and 8 Ir at 2.87 Å [cuboctahedron]"}, "shortest_distances_of_other_pairs_Å": {"Mo–In": 3.83}, "lowest_mixture_of_other_formulas": [{"formula": "MoIr2", "space_group": "Pnma", "share_of_atoms": 0.5, "formation_energy_eV_per_atom": -0.361, "structure_is_from": "Alexandria"}, {"formula": "IrIn3", "space_group": "Pnma", "share_of_atoms": 0.333, "formation_energy_eV_per_atom": -0.269, "structure_is_from": "the Materials Project"}, {"formula": "MoIr", "space_group": "Pmma", "share_of_atoms": 0.167, "formation_energy_eV_per_atom": -0.34, "structure_is_from": "the Materials Project"}], "energy_above_that_mixture_meV_per_atom": 81}, "notes_on_the_results": {"notes": ["The formation energy is relative to fcc Ir, bcc Mo and tetragonal In.", "No lower state came from starting with parallel or opposed spins."]}, "run_times": {"relaxation_and_ground_state": ["The learned potential PET-MAD, first guess at the structure, which DFT may not use (4 atoms): 14 s on 4 vCPUs (AMD EPYC).", "Our DFT code, r²SCAN single point, 10 runs: from 5 s (4 atoms, 486 k-points, light settings) to 19 s (8 atoms, 288 k-points, spin-polarised, light settings) on 4 vCPUs (Intel Xeon), summing to 1.8 min.", "Our DFT code, r²SCAN relaxation (4 atoms, 588 k-points, 5 steps): 11 s on 4 vCPUs (Intel Xeon).", "Our DFT code, r²SCAN relaxation (4 atoms, 3,072 k-points, 6 steps): 15 s on 16 vCPUs (Intel Xeon).", "Our DFT code, r²SCAN single point with band energies (4 atoms, 726 k-points, bands at 288 k-points): 9 s on 4 vCPUs (Intel Xeon).", "Our DFT code, r²SCAN single point with density of states (4 atoms, 2,250 k-points): 20 s on 4 vCPUs (Intel Xeon).", "Our DFT code, r²SCAN+SOC single point with density of states (4 atoms, 2,250 k-points): 13 s on 16 vCPUs (Intel Xeon).", "Together these used 18 vCPU-minutes."]}}